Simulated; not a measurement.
{"molecule": "Mn(CO)2", "what": "How dicarbonylmanganese ionises, takes up an electron and breaks into ions, in the gas", "formula": "C2MnO2", "ligands": {"CO": "carbonyl"}, "about": "Each species is calculated as one molecule in vacuum, in its lowest form found. Molecules are chosen to fill series, and some have never been made.", "series": ["The ions of M(CO)2, in the gas", "The ions of Mn(CO)ₙ, in the gas", "Ions by the loss of CO from M(CO)2, in the gas", "Ions by the loss of CO from Mn(CO)ₙ, in the gas"], "method": {"program": "PySCF 2.15.1, with density fitting. Our own code converges most of its orbitals, by direct minimisation, moves the atoms, and does some of its sums in a faster order.", "structures": "Relaxed in ωB97X-D3(BJ) and def2-TZVP (def2-SVP on C and H past 12 atoms), with core potentials beyond Kr, and with diffuse s and p functions for an anion. Differences of its forces gave the harmonic vibrations. Hirshfeld's charges and spins rest on spherical, spin-restricted Hartree–Fock atoms in their ground configurations, with fractional fillings.", "search": "A neutral's shapes, conformers and spins were searched with the learned potential OrbMol-v2, and then with DFT. Each ion was relaxed in its likely spins, first in def2-SVP, from the neutral's structure, from forms that the potential proposed and, with up to 8 atoms, from stretched and bent ones. It's the lowest form that any start reached, even if its bonds changed. Other isomers weren't searched for, and may lie lower. For Mn(CO)⁺ and Mn(CO)⁻, a low form with other bonds that the search had passed over was then tried in ωB97M-V. Whatever its spin, such a further form is given only if, with the shared terms, it's over 0.05 eV below the first in ωB97M-V, and below it in another functional too.", "energies": "Differences of single points on those structures, with all electrons and scalar relativity (X2C), in x2c-TZVPPall with diffuse s, p and d functions (on H, x2c-TZVPall with a diffuse s). Each electronic state is the lowest found in ωB97X-D3(BJ), and the other methods start from it. Open shells are unrestricted, and so is a singlet where that was found to lower it. The main method is ωB97M-V, whose VV10 term is added after convergence, and B2GP-PLYP is a double hybrid. Each species has the spin that is lowest in ωB97M-V, unless all three other functionals put another lower. PBE0, and r²SCAN more so, tend to spread a hole or an extra electron too widely, which makes such ions too stable. An anion counts only if it holds its electron, in ωB97M-V and at its own structure, since the energy of one that doesn't depends on the basis.", "CCSD(T)": "On BHandHLYP's determinant of the same state, in x2c-QZVPPall with diffuse s to f functions (on H, x2c-TZVPPall with diffuse s and p). The empty orbitals are cut to the natural ones with fillings over about 10⁻⁴, and MP2 adds the rest. The valence is correlated, with the outer core of groups 1 to 12 and the filled d shell of groups 13 and 14. It isn't extrapolated to a complete basis.", "shared_terms": "Every method's value includes the same spin–orbit shift, from two-component X2C with Boettger's screening, in a split-valence basis, with 30% exact and 70% non-collinear Slater exchange, whose spin part is scaled where a transition metal's spin would otherwise change. In tests that scaling itself lowered a state by up to 0.14 eV (2% of an ionisation energy), and which states had it isn't recorded. The shift can also miss much of a degenerate level's lowering, which matters most in small radicals of heavy metals. Adiabatic values and thresholds are for 0 K, with the same unscaled zero-point energies. Vertical ones have none. An affinity is positive where the anion lies below the neutral.", "neutrals_whose_search_was_refined_in_PBE0-D3(BJ)_in_dft": ["CO"]}, "checks_against_measurements": ["On 24 measured vertical ionisation energies of transition metals' compounds (d⁰ and d¹⁰ halides and oxides, metallocenes and two carbonyls), ωB97M-V is off by a mean of 0.22 eV (2.3%), which passes the limit of 5% that was set beforehand, as do its trends. It had no case like this one, so this counts as unchecked.", "On 23 measured adiabatic ionisation energies of transition metals' compounds (small oxides, carbonyls, Cp compounds and three monofluorides), ωB97M-V is off by a mean of 0.22 eV (2.9%), which passes the limit of 5% that was set beforehand, as do its trends. Its mean signed error is -1.8%, and its largest is 0.68 eV. Its differences between related molecules are 16% off, and 37 of the 38 that are clearly not zero have the right sign. The other methods' mean errors are PBE0-D3(BJ) 2.4% on 23, r²SCAN-D4 2.7% on 23, B2GP-PLYP-D3(BJ) 7.1% on 23, CCSD(T) 1.7% on 14.", "On 36 measured adiabatic electron affinities of transition metals' compounds (mostly oxides and carbonyls, with only two halides), ωB97M-V is off by a mean of 0.20 eV (9.8%), which passes the limit of 12% that was set beforehand, as do its trends. It had no case like this one, so this counts as unchecked.", "On 14 measured vertical detachment energies (two thirds of them of metal halides' closed-shell anions), ωB97M-V is off by a mean of 0.13 eV (2.7%), but that is too few to judge. It gave no value for 1 more. Its mean signed error is -2.0%, and its largest is 0.22 eV. Its differences between related molecules are 17% off, and 5 of the 5 that are clearly not zero have the right sign. The other methods' mean errors are PBE0-D3(BJ) 11.1% on 14, r²SCAN-D4 15.0% on 14, B2GP-PLYP-D3(BJ) 5.4% on 14, CCSD(T) 1.2% on 14.", "On 16 measured thresholds of dissociative ionisation (of halomethanes, three hydrides and three carbonyls), ωB97M-V is off by a mean of 0.25 eV (2.1%), which passes the limit of 3% that was set beforehand, as do its trends. It had no case like this one, so this counts as unchecked.", "Vertical affinities and the other thresholds have no check of their own."], "check_of_the_search": "120 of these molecules, of up to 25 atoms, were drawn at random and calculated again from other starts, with twice the search. Of 63 main-group ones, 59 kept their ionisation energies and adiabatic affinity within 0.05 eV (about 0.5% of an ionisation energy), and in 1 a value changed by over 0.2 eV or only one search found the ion. Of 57 with a transition metal, 54 kept their ionisation energies and adiabatic affinity within 0.05 eV (about 0.5% of an ionisation energy), and in none a value changed by over 0.2 eV or only one search found the ion.", "check_in_a_second_code": "Psi4 1.11 repeated ωB97M-V's single points for 56 small molecules drawn at random, from its own first guess and with no search for the electronic state. Of 99 adiabatic ionisation energies and affinities, 88 agree within 0.02 eV (about 0.2% of an ionisation energy, or 1% of an affinity), and 9 differ by over 0.1 eV. In 8 of those Psi4's total energies are the higher, as they would be if it stopped in a higher state. The median difference is 0.3 meV. ", "doubts": ["Some of these results are doubtful; see the notes after them."], "ionisation": {"vertical_ionisation_energy": {"eV": {"ωB97M-V": 6.62, "PBE0-D3(BJ)": 7.0, "r²SCAN-D4": 7.42, "B2GP-PLYP-D3(BJ)": 6.86, "CCSD(T)": 6.81}, "agreement": "They agree on its sign, and span 0.80 eV (12% of ωB97M-V's).", "of_which_eV": {"spin–orbit": 0.0}}, "adiabatic_ionisation_energy": {"eV": {"ωB97M-V": 6.16, "PBE0-D3(BJ)": 6.65, "r²SCAN-D4": 7.21, "B2GP-PLYP-D3(BJ)": 6.5, "CCSD(T)": 6.53}, "agreement": "They agree on its sign, and span 1.05 eV (17% of ωB97M-V's).", "of_which_eV": {"zero-point": -0.02, "spin–orbit": 0.0}}, "the_ion's_relaxation_from_the_neutral's_structure_in_ωB97M-V_eV": -0.45, "the_orbital_that_is_emptied_in_ωB97M-V": {"percent_on": {"Mn 3d": 65, "C 2p": 19, "O 2p": 15}, "rms_radius_Å": 1.6, "without_that_electron_it_is_a": "quintet"}}, "attachment": {"vertical_electron_affinity": {"eV": {"ωB97M-V": 0.53, "PBE0-D3(BJ)": 0.53, "r²SCAN-D4": 0.47, "B2GP-PLYP-D3(BJ)": 0.08, "CCSD(T)": 0.41}, "agreement": "They agree on its sign, and span 0.45 eV (85% of ωB97M-V's).", "of_which_eV": {"spin–orbit": 0.0}}, "adiabatic_electron_affinity": {"eV": {"ωB97M-V": 0.71, "PBE0-D3(BJ)": 0.71, "r²SCAN-D4": 0.68, "B2GP-PLYP-D3(BJ)": 0.27, "CCSD(T)": 0.62}, "agreement": "They agree on its sign, and span 0.44 eV (62% of ωB97M-V's).", "of_which_eV": {"zero-point": 0.05, "spin–orbit": 0.0}}, "anion's_vertical_detachment_energy": {"eV": {"ωB97M-V": 0.85, "PBE0-D3(BJ)": 0.82, "r²SCAN-D4": 0.72, "B2GP-PLYP-D3(BJ)": 0.37, "CCSD(T)": 0.66}, "agreement": "They agree on its sign, and span 0.48 eV (56% of ωB97M-V's).", "of_which_eV": {"spin–orbit": 0.0}}, "the_ion's_relaxation_from_the_neutral's_structure_in_ωB97M-V_eV": -0.13, "the_extra_electron's_orbital_in_the_relaxed_anion_in_ωB97M-V": {"percent_on": {"C 2p": 64, "O 2p": 22, "beyond the free atoms' filled and partly filled shells": 14}, "rms_radius_Å": 2.5, "without_that_electron_it_is_a": "quartet"}}, "breaking": {"a_threshold_is": "The least energy that an electron has to bring, for two parts at rest in their lowest forms. An ion can appear later than that, since no barrier or rate of breaking is calculated, and attachment happens only at the molecule's resonances, which aren't calculated either. A negative threshold means that the step gives out energy. To break a bond into neutrals or an ion pair, an electron usually has to excite the molecule first, which can take several eV more than the energy given. Only the breaks that are listed were calculated, and another, such as one within a ligand or the loss of H2 or HX, may need less.", "breaks": [{"parts": [{"species": "Mn(CO)", "name": "carbonylmanganese", "spins": {"Mn(CO)": "sextet", "Mn(CO)⁺": "septet", "Mn(CO)⁻": "quintet"}, "in_ωB97M-V_eV": {"adiabatic ionisation energy": 7.12, "adiabatic electron affinity, to Mn(CO)⁻ (rearranged)": 0.16}, "notes": ["Mn(CO) has its CO only loosely held, 4.1 Å from Mn at the nearest, with no true bond.", "Mn(CO)⁻ has 1 new Mn–C contact at a bonding distance (2.06 Å)."]}, {"species": "CO", "name": "carbon monoxide", "spins": {"CO": "singlet", "CO⁺": "doublet"}, "in_ωB97M-V_eV": {"adiabatic ionisation energy": 14.21}, "notes": ["No form of CO⁻ was found that holds its electron and lies less than 1 eV above CO, in ωB97X-D3(BJ) and without zero-point energy."]}], "thresholds": [{"bond dissociation energy at 0 K": "Mn(CO)2 → Mn(CO) + CO", "eV": {"ωB97M-V": 0.01, "PBE0-D3(BJ)": 1.09, "r²SCAN-D4": 2.1, "B2GP-PLYP-D3(BJ)": 0.52, "CCSD(T)": 0.19}, "agreement": "They leave its sign open, as one is within 0.05 eV of zero, and span 2.09 eV.", "of_which_eV": {"zero-point": -0.14, "spin–orbit": 0.0}}, {"dissociative ionisation": "e⁻ + Mn(CO)2 → Mn(CO)⁺ + CO + 2 e⁻", "eV": {"ωB97M-V": 7.13, "PBE0-D3(BJ)": 7.69, "r²SCAN-D4": 8.51, "B2GP-PLYP-D3(BJ)": 7.35, "CCSD(T)": 7.12}, "agreement": "They agree on its sign, and span 1.39 eV (19% of ωB97M-V's).", "of_which_eV": {"zero-point": -0.11, "spin–orbit": 0.0}, "dissociation_energy_of_Mn(CO)2⁺_into_these_in_ωB97M-V_eV": 0.98}, {"dissociative ionisation": "e⁻ + Mn(CO)2 → Mn(CO) + CO⁺ + 2 e⁻", "eV": {"ωB97M-V": 14.23, "PBE0-D3(BJ)": 15.06, "r²SCAN-D4": 15.93, "B2GP-PLYP-D3(BJ)": 14.54, "CCSD(T)": 14.19}, "agreement": "They agree on its sign, and span 1.74 eV (12% of ωB97M-V's).", "of_which_eV": {"zero-point": -0.14, "spin–orbit": 0.0}, "dissociation_energy_of_Mn(CO)2⁺_into_these_in_ωB97M-V_eV": 8.07}, {"dissociative attachment": "e⁻ + Mn(CO)2 → Mn(CO)⁻ (rearranged) + CO", "eV": {"ωB97M-V": -0.14, "PBE0-D3(BJ)": 0.53, "r²SCAN-D4": 1.12, "B2GP-PLYP-D3(BJ)": 0.51, "CCSD(T)": 0.06}, "agreement": "They disagree on its sign, and span 1.26 eV (900% of ωB97M-V's).", "of_which_eV": {"zero-point": -0.13, "spin–orbit": 0.0}, "dissociation_energy_of_Mn(CO)2⁻_into_these_in_ωB97M-V_eV": 0.57}, {"ion pair": "e⁻ + Mn(CO)2 → Mn(CO)⁻ (rearranged) + CO⁺ + e⁻", "eV": {"ωB97M-V": 14.07, "PBE0-D3(BJ)": 14.5, "r²SCAN-D4": 14.96, "B2GP-PLYP-D3(BJ)": 14.54, "CCSD(T)": 14.06}, "agreement": "They agree on its sign, and span 0.90 eV (6% of ωB97M-V's).", "of_which_eV": {"zero-point": -0.12, "spin–orbit": 0.0}}]}], "notes": ["In ωB97M-V the lowest dissociative ionisation here is e⁻ + Mn(CO)2 → Mn(CO)⁺ + CO + 2 e⁻, at 7.13 eV. It's the lowest in the other methods too."]}, "structures": [{"species": "Mn(CO)2", "spin": "quartet", "⟨S²⟩_in_ωB97M-V": 3.91, "spins_relaxed": ["doublet", "quartet"], "starts_relaxed": {"by the learned potential": 22, "by DFT": 11}, "in_ωB97X-D3(BJ)": {"parts": [{"part": "Mn", "count": 1, "Hirshfeld_charge_e": 0.19, "Hirshfeld_spin": 3.24}, {"part": "CO", "count": 2, "distances_Å": {"Mn–C": 1.871}, "Hirshfeld_charge_e": -0.09, "Hirshfeld_spin": -0.12}], "angles_degrees": {"C–Mn–C": [180]}, "zero_point_energy_eV": 0.424, "harmonic_wavenumbers_cm⁻¹": "78 79 304 306 414 472 532 533 1981 2143", "atoms_Å": "Mn 0.000 0.000 0.000; C -1.047 -1.503 -0.382; O -1.687 -2.423 -0.617; C 1.047 1.503 0.383; O 1.687 2.423 0.618"}}, {"species": "Mn(CO)2⁺", "spin": "quintet", "⟨S²⟩_in_ωB97M-V": 6.05, "spins_relaxed": ["singlet", "triplet", "quintet", "septet"], "starts_relaxed": {"by the learned potential": 32, "by DFT": 10}, "in_ωB97X-D3(BJ)": {"parts": [{"part": "Mn", "count": 1, "Hirshfeld_charge_e": 0.56, "Hirshfeld_spin": 3.97}, {"part": "CO", "count": 2, "distances_Å": {"Mn–C": 2.049}, "Hirshfeld_charge_e": 0.22, "Hirshfeld_spin": 0.02}], "angles_degrees": {"C–Mn–C": [180]}, "zero_point_energy_eV": 0.407, "harmonic_wavenumbers_cm⁻¹": "54 72 264 275 296 298 325 420 2253 2309", "atoms_Å": "Mn 0.000 0.000 0.000; C -1.130 -1.658 -0.416; O -1.746 -2.563 -0.644; C 1.129 1.658 0.415; O 1.746 2.563 0.644"}}, {"species": "Mn(CO)2⁻", "spin": "triplet", "⟨S²⟩_in_ωB97M-V": 3.42, "spins_relaxed": ["singlet", "triplet", "quintet"], "electronic_energies_of_other_low_spins_over_this_one_eV": {"quintet": {"ωB97M-V": -0.03, "PBE0-D3(BJ)": 0.0, "r²SCAN-D4": 0.07, "B2GP-PLYP-D3(BJ)": 0.05, "note": "This is a mixture of spins (⟨S²⟩ is 6.82 in ωB97M-V), so the pure quintet's gap may differ much."}}, "starts_relaxed": {"by the learned potential": 36, "by DFT": 11}, "in_ωB97X-D3(BJ)": {"parts": [{"part": "Mn", "count": 1, "Hirshfeld_charge_e": -0.05, "Hirshfeld_spin": 3.19}, {"part": "CO", "count": 2, "distances_Å": {"Mn–C": 1.868}, "Hirshfeld_charge_e": -0.47, "Hirshfeld_spin": -0.6}], "angles_degrees": {"C–Mn–C": [180]}, "zero_point_energy_eV": 0.377, "harmonic_wavenumbers_cm⁻¹": "70 72 268 362 381 385 406 517 1746 1876", "atoms_Å": "Mn 0.000 0.000 0.000; C -1.023 -1.521 -0.356; O -1.675 -2.488 -0.583; C 1.021 1.525 0.358; O 1.668 2.494 0.585"}}], "notes_on_the_results": {"doubts": ["ωB97M-V is 0.37 eV from CCSD(T) for the adiabatic ionisation energy, so the main value is unsure.", "CCSD(T) is unsure, since its triples move it by 1.10 eV for e⁻ + Mn(CO)2 → Mn(CO)⁺ + CO + 2 e⁻ (and over 0.6 eV for the adiabatic ionisation energy and 4 more thresholds).", "In the reference determinant of CCSD(T), Mn(CO)2 is a mixture of spins (⟨S²⟩ is 4.17, against 3.75 for a pure quartet), which makes CCSD(T) and B2GP-PLYP-D3(BJ) less sure.", "The methods disagree on the spin of Mn(CO)2⁻: the quintet is lower in ωB97M-V, by up to 0.03 eV. The relaxed Mn(CO)2⁻ is taken as the triplet in every method.", "In ωB97M-V, Mn(CO)2⁻ is a mixture of spins (⟨S²⟩ is 3.42, against 2.00 for a pure triplet), and no energy is corrected for that.", "In ωB97M-V, Mn(CO)⁻ is a mixture of spins (⟨S²⟩ is 6.78, against 6.00 for a pure quintet), and no energy is corrected for that.", "In ωB97M-V, Mn(CO)2⁻ at the neutral's structure is a mixture of spins (⟨S²⟩ is 3.38, against 2.00 for a pure triplet), and no energy is corrected for that.", "In the reference determinant of CCSD(T), Mn(CO)2 at the anion's structure is a mixture of spins (⟨S²⟩ is 4.22, against 3.75 for a pure quartet), which makes CCSD(T) and B2GP-PLYP-D3(BJ) less sure."]}, "run_times": ["search over shapes, conformers and spins, with the learned potential OrbMol-v2, 2 runs (3 to 5 atoms): 12 to 15 s each on 4 vCPUs (AMD EPYC).", "ωB97X-D3(BJ) relaxations of a neutral species, with its vibrations, and its single points in four functionals and with spin–orbit coupling, and its ions at that structure, its Hartree–Fock orbitals and its dipole in small fields, in PySCF, 3 runs (2 to 5 atoms): 21 to 963 s each on 4 vCPUs (AMD EPYC).", "CCSD(T) in a quadruple-zeta basis, in PySCF, 6 runs (5 atoms): 380 to 1,123 s each on 16 vCPUs (AMD EPYC).", "search over the ions' shapes, conformers and spins, with the learned potential OrbMol-v2, 2 runs (3 to 5 atoms): 26 to 36 s each on 4 vCPUs (AMD EPYC).", "ωB97X-D3(BJ) relaxations of a cation, with its vibrations, and its single points in four functionals and with spin–orbit coupling, in PySCF, 3 runs (2 to 5 atoms): 26 to 557 s each on 4 vCPUs (AMD EPYC).", "ωB97X-D3(BJ) relaxations of an anion, with its vibrations, and its single points in four functionals and with spin–orbit coupling, in PySCF, 2 runs (3 to 5 atoms): 693 to 1,528 s each on 4 vCPUs (AMD EPYC).", "CCSD(T) in a quadruple-zeta basis, in PySCF, 3 runs (3 atoms): 64 to 243 s each on 8 vCPUs (AMD EPYC).", "ωB97X-D3(BJ) relaxations of a cation, with a single point in ωB97M-V, in PySCF (3 atoms): 25 s on 4 vCPUs (AMD EPYC).", "ωB97X-D3(BJ) relaxations of an anion, with a single point in ωB97M-V, in PySCF (3 atoms): 34 s on 4 vCPUs (AMD EPYC).", "CCSD(T) in a quadruple-zeta basis, in PySCF, 2 runs (2 atoms): 7 to 11 s each on 4 vCPUs (AMD EPYC).", "ωB97X-D3(BJ) relaxations of an anion, in PySCF (2 atoms): 14 s on 4 vCPUs (AMD EPYC)."]}